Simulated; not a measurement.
{"formula": "RbAg2BiBr6", "space_group": "R3", "property": "electric field gradients and quadrupole couplings", "method": {"name": "r²SCAN+rVV10", "program": "dft", "known_error": "In our tests on 74 crystals, 83 quadrupole couplings of various elements lay typically 10% from the measured ones, and within 25% four times in five, though small ones can be far off."}, "notes": ["The gradients are for atoms at rest. Vzz is the tensor's principal value of largest size. A coupling is the size of eQVzz/h, for the isotope's tabulated quadrupole moment Q (Stone, IAEA, INDC(NDS)-0833, 2021, and for Bi arXiv:2503.19488). A site's number counts its element's sites in the structure's order. The gradients are calculated with harder PAW data than usual, which can change the gradients at elements other than Bi by about a tenth.", "Spin–orbit coupling is left out, which can move the gradients at and beside Bi. In our tests it moved some heavy elements' by next to nothing, and Bi's in Bi₂Se₃ by over half.", "The remaining notes are on the crystal's structure and ground state.", "r²SCAN+rVV10 puts Cu's and Ag's filled d levels too high, so such a compound's gap is typically 1 to 2 eV too narrow, and can close.", "With spin–orbit coupling a gap in r²SCAN+rVV10 is usually too narrow, so it needn't be nearer the real one than the gap without."], "caution": "Some of these results are doubtful; see the notes after them.", "structure": {"cell": {"a": 7.425, "c": 20.031}, "sites": [["Rb", "3a", 0, 0, 0], ["Ag", "3a", 0, 0, 0.1981], ["Ag", "3a", 0, 0, 0.7232], ["Bi", "3a", 0, 0, 0.5318], ["Br", "9b", 0.0034, 0.3466, 0.4597], ["Br", "9b", 0.0991, 0.7606, 0.2889]], "relaxed_in": "r²SCAN+rVV10", "starting_structure": "a calculated one from the Alexandria database"}, "values": {"sites": {"Rb": {"Vzz_1e21_V_per_m2": 2.3, "asymmetry": 0.0, "isotope": "87Rb", "quadrupole_coupling_size_MHz": 7.41, "highest_NQR_line_MHz": 3.71}, "Ag1": {"Vzz_1e21_V_per_m2": 0.79, "asymmetry": 0.0}, "Ag2": {"Vzz_1e21_V_per_m2": -0.189, "asymmetry": 0.0}, "Bi": {"Vzz_1e21_V_per_m2": -2.42, "asymmetry": 0.0, "Vzz_axis": "along c", "isotope": "209Bi", "quadrupole_coupling_size_MHz": 24.7, "highest_NQR_line_MHz": 4.12}, "Br1": {"Vzz_1e21_V_per_m2": -18.3, "asymmetry": 0.84, "isotope": "79Br", "quadrupole_coupling_size_MHz": 136, "highest_NQR_line_MHz": 75.8}, "Br2": {"Vzz_1e21_V_per_m2": 18.9, "asymmetry": 0.91, "isotope": "79Br", "quadrupole_coupling_size_MHz": 141, "highest_NQR_line_MHz": 79.8}}}, "ground_state": {"method": "r²SCAN+rVV10", "program": "dft", "energy_above_hull_meV_per_atom": 35, "magnetic_order": "none"}, "notes_on_the_results": {"notes": ["By Löwdin's projections, Bi's p orbital along the axis of Vzz holds 0.67 electrons, and the two across it 0.67 each on average. These counts move charge from anions to cations, so they compare only between sites with like neighbours, and to about 0.03 electron. In our tests an imbalance of under 0.2 electron followed the gradient poorly.", "Where the asymmetry is near 1, Vzz's sign and axis say little."]}, "run_times": {"this_property": ["r²SCAN+rVV10 single point with electric field gradients (10 atoms, 5×5×5 k-mesh, 800 eV cutoff): 3.5 min on 4 vCPUs (Intel Xeon).", "r²SCAN+rVV10 single point (10 atoms, 5×5×5 k-mesh): 65 s on 4 vCPUs (Intel Xeon).", "Together these used 18 vCPU-minutes."]}}